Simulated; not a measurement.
{"formula": "SrIn2NpBr8", "space_group": "P2/m", "property": "relaxed structure and formation energy", "method": {"name": "r²SCAN+U (U = 1 eV on Np)", "program": "dft", "known_error": "On 18 oxides and halides of Np and Pu in our tests, each left out of the fit of its elements' energies, it missed measured formation enthalpies by 0.04 eV per atom on average, but, partly against estimated enthalpies, it put some halides 0.05 to 0.27 too low."}, "notes": ["A learned potential took the relaxation's first steps, and DFT finished it. No distortion of lower symmetry was looked for, except any that an order of spins or orbitals brings, so the crystal may be unstable against one.", "The values with spin–orbit coupling rest on a further run, with no atom moved and the spins started along c. All the others leave it out.", "The hull is built from a list of measured and predicted phases of these elements, in the same method. Most of those were relaxed by a learned potential and then loosely by DFT, which in a few left the potential's cell as it was.", "The energies of the metals with a U, and of O₂, F₂ and Cl₂, each have a shift that is fitted to measured formation enthalpies.", "In our tests on halides, partly against estimated enthalpies, the method favoured trivalent Np too much, by up to 0.25 eV per atom, which bears on the energy above the hull.", "A label such as Br1 counts that element's sites, in the structure's order.", "Our list of phases has no other structure of this formula, so none was compared.", "The moments on neptunium are the spins alone, without the orbital moment, which opposes the spin and is usually as large or larger. The real moments on neptunium, and their order, may be quite different, or they may vanish.", "Neptunium has no stable isotope, so this crystal is radioactive.", "Its gap is called direct or indirect in the zone of the magnetic cell, which is twice as large as the crystal's primitive cell and folds its bands.", "The formation energy isn't corrected for spin–orbit coupling.", "In our tests on NpO₂ and PuO₂, the gap in r²SCAN+U was 0.9 to 1.4 eV too narrow (against the measured gaps in McCleskey et al., J. Appl. Phys. 113, 013515, 2013).", "r²SCAN+U can choose the wrong magnetic order, or give one to a crystal that really has none."], "caution": "Some of these results are doubtful; see the notes after them.", "values": {"formation_energy_eV_per_atom": -1.504, "energy_above_hull_meV_per_atom": 128, "band_gap_eV": 0.77, "gap_is_direct": true, "least_direct_gap_eV": 0.77, "density_g_per_cm3": 4.19, "volume_Å3_per_atom": 39.43, "magnetic_order": "antiferromagnetic", "kind_of_order_is_decided_in_this_method": true, "net_moment_μB_per_formula_unit": 0.0, "band_gap_with_spin_orbit_eV": 0.75, "dimensions_of_bonding": 3, "is_polar": false, "nearest_neighbours_Å": {"Np–Br": 2.71, "Sr–Br": 3.04, "In–Br": 3.05}, "neighbours": {"Sr": "6 Br (2 at 3.04 and 4 at 3.11 Å) [SrBr₆ octahedron, angles 77 to 103°]", "In": "6 Br (2 at 3.05, 2 at 3.37 and 2 at 3.44 Å)", "Np": "6 Br (2 at 2.71 and 4 at 2.82 Å) [NpBr₆ octahedron]", "Br1": "1 Sr at 3.04 Å and 2 In at 3.05 Å", "Br2": "1 Np at 2.71 Å and 2 In at 3.37 Å", "Br3": "1 Np at 2.82 Å, 1 Sr at 3.11 Å and 1 In at 3.44 Å"}, "lowest_mixture_of_other_formulas": [{"formula": "In2Br3", "space_group": "P2_12_12_1", "share_of_atoms": 0.417, "formation_energy_eV_per_atom": -0.886, "structure_is_from": "the Materials Project"}, {"formula": "NpBr3", "space_group": "P6_3/m", "share_of_atoms": 0.333, "formation_energy_eV_per_atom": -1.975, "structure_is_from": "the Materials Project"}, {"formula": "SrBr2", "space_group": "Pnma", "share_of_atoms": 0.25, "formation_energy_eV_per_atom": -2.42, "structure_is_from": "the Materials Project"}], "energy_above_that_mixture_meV_per_atom": 128}, "structure": {"cell": {"a": 7.356, "b": 8.953, "c": 7.195, "beta": 93.02}, "sites": [["Sr", "1a", 0, 0, 0], ["In", "2l", 0.5, 0.2476, 0.5], ["Np", "1b", 0, 0.5, 0], ["Br", "2m", 0.2491, 0, 0.3499], ["Br", "2n", 0.1928, 0.5, 0.3322], ["Br", "4o", 0.2265, 0.2714, 0.8721]], "relaxed_in": "r²SCAN+U (U = 1 eV on Np)", "before_relaxation": {"source": "a calculated one from the Alexandria database", "space_group": "P2/m", "cell": {"a": 7.189, "b": 9.047, "c": 7.499, "beta": 92.24}, "sites": [["Sr", "1a", 0, 0, 0], ["In", "2l", 0.5, 0.2468, 0.5], ["Np", "1b", 0, 0.5, 0], ["Br", "2m", 0.2577, 0, 0.332], ["Br", "2n", 0.2065, 0.5, 0.3134], ["Br", "4o", 0.2252, 0.2722, 0.8661]]}}, "notes_on_the_results": {"notes": ["Through its 6 Br, Sr shares edges with 2 Np, and corners with 8 In. Through its 6 Br, In shares edges with 2 In, and corners with 4 Sr and 4 Np. Through its 6 Br, Np shares edges with 2 Sr, and corners with 8 In.", "The formation energy is relative to fcc Sr (ferromagnetic in r²SCAN, unlike the real metal; the moments lower that metal by about 8 meV per Sr atom), tetragonal In, Np's fitted energy and solid Br₂.", "Occupations of the f shells' natural orbitals, out of 1 for each spin, with U = 1 eV on Np: Np, majority 1.00 × 3, 0.24, 0.16, 0.14, 0.00 and minority 0.10, 0.09, 0.08, 0.03, 0.02 × 2, 0.00. These 5f orbitals are found without spin–orbit coupling, which would mix them, so the real states are combinations of them.", "The electrons with a U may settle in several states, and this is the lowest that a search found in this cell."]}, "run_times": {"relaxation_and_ground_state": ["The learned potential PET-OMat, first guess at the structure, which DFT may not use (12 atoms): 11 s on 4 vCPUs (AMD EPYC).", "r²SCAN+U single point, 5 runs (spin-polarised): from 57 s to 2.1 min (both of those: 24 atoms, 8 k-points, light settings) on 4 vCPUs (Intel Xeon), summing to 7.0 min.", "r²SCAN+U single point, 13 runs (spin-polarised): from 15 s (12 atoms, 48 k-points, light settings) to 79 s (12 atoms, 128 k-points) on 16 vCPUs (Intel Xeon), summing to 7.7 min.", "r²SCAN+U search for the lowest filling of the orbitals, 2 runs (spin-polarised, light settings): 1.7 min (24 atoms, 4 k-points) and 3.7 min (12 atoms, 8 k-points) on 4 vCPUs (Intel Xeon).", "r²SCAN+U relaxation, 4 runs (spin-polarised): from 89 s (12 atoms, 90 k-points, 2 steps) to 4.8 min (12 atoms, 36 k-points, 16 steps) on 16 vCPUs (Intel Xeon), summing to 12 min.", "r²SCAN+U single point with band energies, 3 runs (24 atoms, spin-polarised): from 67 s (18 k-points, bands at 11 k-points) to 3.0 min (48 k-points, bands at 63 k-points) on 16 vCPUs (Intel Xeon), summing to 6.8 min.", "r²SCAN+U+SOC single point with band energies (24 atoms, 18 k-points, bands at 11 k-points): 9.2 min on 16 vCPUs (Intel Xeon).", "Together these used 10 vCPU-hours."]}}